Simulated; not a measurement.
{"formula": "LaY7", "space_group": "Fm-3m", "property": "Bader charges", "method": {"name": "r²SCAN, with Bader's analysis of the density", "program": "our DFT code", "known_error": "In our tests on over 100 crystals, our DFT code's and VASP's mean charges of an element differed by 0.01 e in the median, and by about 0.3 e at most, in perchlorates, where our DFT code's match a calculation with all the electrons."}, "notes": ["A Bader charge is not an oxidation state: in a salt it's usually smaller, and in an alloy it also counts how the atoms share the space.", "Our own script averages the atoms' charges, and gives any maximum of the density on a bond between two like atoms of a non-metal or metalloid to those atoms."], "caution": "Some of these results are doubtful; see the notes after them.", "structure": {"cell": {"a": 10.29}, "sites": [["La", "4a", 0, 0, 0], ["Y", "4b", 0.5, 0.5, 0.5], ["Y", "24d", 0, 0.25, 0.25]], "relaxed_in": "r²SCAN", "starting_structure": "a calculated one from the Alexandria database"}, "values": {"mean_charges_e": null}, "ground_state": {"method": "r²SCAN", "program": "our DFT code", "energy_above_hull_meV_per_atom": 70, "magnetic_order": "antiferromagnetic"}, "notes_on_the_results": {"notes": ["A run for this analysis departs from the ground state's: a moment differs by 0.45 μB. So one of the two isn't converged, or they are in different states. For that reason its figures, which follow, don't count as the crystal's values.", "The density has maxima away from the nuclei, whose 0.99 electrons per formula unit belong to no atom.", "Some are so faint that a small change of the density could remove them. La has −0.13 e with them and about −0.26 without and Y has +0.16 e with them and about +0.04 without, so these charges are not settled.", "The atoms' regions have mean volumes, in Å³, of: La 37.3 and Y 32.1. They leave out 4% of the cell, where the density is under 0.001 electrons per bohr³ or belongs to no atom.", "The remaining notes are on the crystal's structure and ground state.", "Only some starts reach its moments, and DFT often gives such a metal moments that the real one lacks, so this one's may not be real.", "In its magnetic order, a distortion strains the crystal by up to 0.8%, which is averaged out in the structure that is given."]}, "run_times": {"this_property": ["Our DFT code, r²SCAN single point with Bader charges, 2 runs (16 atoms, 245 k-points, spin-polarised): 1.9 to 3.1 min each on 16 vCPUs (AMD EPYC)."]}}